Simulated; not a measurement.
{"formula": "GeSi", "space_group": "P6_3mc", "property": "infrared spectrum", "method": {"name": "r²SCAN, from the harmonic vibrations at Γ and the Born charges", "program": "dft", "known_error": "In our tests of r²SCAN on 200 measured infrared and Raman lines of 41 crystals, half of the frequencies were within 1.6% and nine in ten within 7%, soft ones worst, but no intensity was compared with a measurement."}, "notes": ["By symmetry, the optical modes are 2E2, seen in Raman spectra alone; A1 + E1, seen in both Raman and infrared spectra; and 2B1, seen in neither.", "Only a few kinds of bond are examined in naming a mode's motion, so it may also stretch others.", "The lines are at their harmonic, transverse frequencies. Stability away from Γ wasn't calculated. Intensities are areas, averaged over directions and for a mole of the formula as it's written. A relative one has the largest as 100, and is null where symmetry forbids the line. Brackets give the direction of the field that is absorbed. Only the main shares of the kinetic energy are given."], "caution": "The crystal's structure or ground state is in some doubt; see the notes after the results.", "values": {"infrared_active_lines": 2, "strongest_line_cm-1": 412, "its_intensity_km_per_mol": 2.44, "total_intensity_km_per_mol": 3.9, "highest_polar_longitudinal_frequency_cm-1": 412, "lines": [{"frequency_cm-1": 78, "symmetry": "E2", "relative_intensity": null, "raman_active": true, "kinetic_energy": "Ge 74%, Si 26%"}, {"frequency_cm-1": 237, "symmetry": "B1", "relative_intensity": null, "raman_active": false, "kinetic_energy": "Ge 99%"}, {"frequency_cm-1": 393, "symmetry": "B1", "relative_intensity": null, "raman_active": false, "kinetic_energy": "Si 99%"}, {"frequency_cm-1": 399, "symmetry": "E2", "relative_intensity": null, "raman_active": true, "kinetic_energy": "Si 74%, Ge 26%", "motion": "stretches Ge–Si"}, {"frequency_cm-1": 412, "symmetry": "A1 (∥ c)", "relative_intensity": 60, "raman_active": true, "kinetic_energy": "Si 72%, Ge 28%", "motion": "stretches Ge–Si"}, {"frequency_cm-1": 412, "symmetry": "E1 (⊥ c)", "relative_intensity": 100, "raman_active": true, "kinetic_energy": "Si 72%, Ge 28%", "motion": "stretches Ge–Si"}]}, "structure": {"cell": {"a": 3.905, "c": 6.454}, "sites": [["Ge", "2b", "1/3", "2/3", 0], ["Si", "2b", "1/3", "2/3", 0.374]], "relaxed_in": "r²SCAN", "starting_structure": "a calculated one from the Materials Project"}, "ground_state": {"method": "r²SCAN", "program": "dft", "energy_above_hull_meV_per_atom": 28, "magnetic_order": "none"}, "notes_on_the_results": {"notes": ["The Born charges, as means over directions and each element's atoms, are −0.16 for Ge and 0.16 for Si.", "The remaining notes are on the crystal's structure and ground state.", "Another structure of this formula, one from the Materials Project in space group P2_1, lies 19 meV per atom below the crystal.", "At its size, the gap in r²SCAN is typically 20 to 40% too narrow, by our tests, and can be under half the real one."]}, "run_times": {"this_property": ["r²SCAN DFPT Γ-point phonons, permittivity and Born charges with their ground state (4 atoms, 600 k-points, further k-points of its own for the field's response): 30 s on 16 vCPUs (AMD EPYC)."]}}